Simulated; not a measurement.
{"formula": "SiC", "space_group": "R3m", "property": "surface energy and band edges", "of": {"face": "(1 0 -1 4)", "terminations": ["Si (out of SiC), with C (out of SiC) at 0.68 Å, Si at 0.83 Å, C at 0.94 Å, Si (out of SiC) at 1.09 Å, C (out of SiC) at 1.35 Å and SiC at 1.51 Å beneath it as cut", "Si (out of SiC), with SiC at 0.16 Å, C (out of SiC) at 0.31 Å, Si (out of SiC) at 0.68 Å, SiC at 0.83 Å, SiC at 0.99 Å, SiC at 1.12 Å, SiC at 1.25 Å, C (out of SiC) at 1.41 Å and SiC at 1.51 Å beneath it as cut"]}, "method": {"name": "r²SCAN on a slab", "program": "dft"}, "notes": ["The cut isn't flat, but goes round some atoms.", "The cut breaks 13.6 Si–C (1.88 to 1.89 Å) bonds per nm², for the two new faces together.", "The slab's two sides differ, so its energy and stress are their means, and any pair of numbers is in the order of the terminations.", "The slab is bare and stoichiometric. A learned potential (PET-OMat) chose its cut.", "The remaining notes are on the crystal's structure and ground state.", "The gap in r²SCAN is typically 20 to 30% too narrow, by our tests."], "caution": "Some of these results are doubtful; see the notes after them.", "structure": {"cell": {"a": 3.078, "c": 128.457}, "sites": [["Si", "3a", 0, 0, 0], ["Si", "3a", 0, 0, 0.0392], ["Si", "3a", 0, 0, 0.0784], ["Si", "3a", 0, 0, 0.1177], ["Si", "3a", 0, 0, 0.1569], ["Si", "3a", 0, 0, 0.1961], ["Si", "3a", 0, 0, 0.2353], ["Si", "3a", 0, 0, 0.2745], ["Si", "3a", 0, 0, 0.3138], ["Si", "3a", 0, 0, 0.3922], ["Si", "3a", 0, 0, 0.4706], ["Si", "3a", 0, 0, 0.549], ["Si", "3a", 0, 0, 0.6275], ["Si", "3a", 0, 0, 0.6863], ["Si", "3a", 0, 0, 0.7647], ["Si", "3a", 0, 0, 0.8432], ["Si", "3a", 0, 0, 0.9216], ["C", "3a", 0, 0, 0.0147], ["C", "3a", 0, 0, 0.0539], ["C", "3a", 0, 0, 0.0931], ["C", "3a", 0, 0, 0.1324], ["C", "3a", 0, 0, 0.1716], ["C", "3a", 0, 0, 0.2108], ["C", "3a", 0, 0, 0.25], ["C", "3a", 0, 0, 0.2892], ["C", "3a", 0, 0, 0.3285], ["C", "3a", 0, 0, 0.4069], ["C", "3a", 0, 0, 0.4854], ["C", "3a", 0, 0, 0.5638], ["C", "3a", 0, 0, 0.6422], ["C", "3a", 0, 0, 0.701], ["C", "3a", 0, 0, 0.7795], ["C", "3a", 0, 0, 0.8579], ["C", "3a", 0, 0, 0.9363]], "relaxed_in": "r²SCAN", "starting_structure": "a measured one from the Crystallography Open Database", "slab": {"atoms": 204, "thickness_A": 15.9, "surface_cell": {"a": 3.08, "b": 42.97, "gamma": 90.0}}}, "values": {"mean_surface_energy_J_per_m2": null, "ionisation_energy_eV": null, "electron_affinity_eV": null}, "ground_state": {"method": "r²SCAN", "program": "dft", "energy_above_hull_meV_per_atom": 0, "magnetic_order": "none"}, "notes_on_the_results": {"notes": ["As cut, the slab has an electric field inside, from a polar cut or from charge that passes between its sides, and it wasn't relaxed. Another termination of this face needn't have one. Such a field tilts a slab's levels, and makes its energy depend on its thickness. So its figures are unreliable, and none is given as a value."], "on_the_method": {"known_error": "None applies, since it gives no value."}}, "run_times": {"this_property": ["The learned potential PET-OMat, first guess at the structure, which DFT may not use (34 atoms): 12 s on 4 vCPUs (AMD EPYC).", "The learned potential PET-OMat, screening and relaxations of candidate slabs, 7 runs: from 7 s (at most 128 atoms) to 7.6 min (at most 200 atoms, 10 faces) on 16 vCPUs (AMD EPYC), summing to 15 min.", "r²SCAN single point, 27 runs: from 15 s (68 atoms, 49 k-points, cell with vacuum) to 10 min (204 atoms, 36 k-points, cell with vacuum) on 16 vCPUs (AMD EPYC), summing to 1.8 h.", "r²SCAN single point, 4 runs (34 atoms): from 21 s (49 k-points) to 46 s (70 k-points) on 4 vCPUs (AMD EPYC), summing to 2.4 min.", "r²SCAN relaxation in a fixed cell, 9 runs (cell with vacuum): from 81 s (136 atoms, 6 k-points, 7 steps) to 5.1 min (204 atoms, 12 k-points, 7 steps) on 16 vCPUs (AMD EPYC), summing to 26 min.", "HSE06 single point with band energies (34 atoms, 64 k-points, bands at 1 k-point): 60 s on 16 vCPUs (AMD EPYC).", "r²SCAN single point with band energies, 2 runs (34 atoms, bands at 1 k-point): 14 s (49 k-points) and 15 s (64 k-points) on 4 vCPUs (AMD EPYC).", "HSE06 single point, 3 runs (136 atoms, 7 k-points, cell with vacuum): 8.4 to 13 min each on 16 vCPUs (AMD EPYC), summing to 33 min.", "Together these used 49 vCPU-hours.", "These runs were for 7 cuts of its faces together."]}}